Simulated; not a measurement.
{"formula": "Ba2PdAg3Sb4", "space_group": "P-4m2", "property": "orbital make-up of the electronic states", "method": {"name": "r²SCAN+rVV10, with Löwdin's projections of the states", "program": "our DFT code", "known_error": "In our tests on 61 crystals, our DFT code and VASP agreed within 0.05 eV on a centre and 1 point on a share nine times in ten, but another choice of orbitals often changes a share by 10 to 60% of itself, and typically moves a centre by 0.1 eV, or by 0.3 for an early metal's d and 0.7 for a metal's p."}, "notes": ["Our DFT code projects the states on free atoms' orbitals, made orthogonal by Löwdin's method, and our own script averages over energy, so counts and shares are approximate.", "A shell's centre is the mean energy of the middle 80% of its filled states, over all its element's atoms, and its marks are the means around their 10% and 90% points. Its count includes its share of the bonds, so a formally empty shell has one too.", "Energies are from the Fermi level, and states are counted down to −12 eV, or −17 for Ba 5p, Sb 5s and Sb 5p. A shell may have gaps between its marks, so its centre is a mean and needn't be a level. Weight in a distant band can pull a mark far out, and the centre too.", "Densities of states are of both spins, and are converged to about 5%, except beside narrow peaks and in dips. Those at the Fermi level are averaged over about 0.1 eV, so beside a steep edge they take in its tail.", "The rest of the states lies in shells that aren't named, such as most elements' outer s, or in no orbital, as between the atoms. Most metals' empty p shells aren't projected on, so their neighbours' counts and shares take in part of that weight.", "The empty d shell of Ba is projected on for the shares, and not for the counts.", "The d shell of Ba is wide enough to take in part of the neighbours' states, so its weight at the Fermi level can be too high.", "These states are calculated without spin–orbit coupling, which would split Ba 5p and Sb 5p."], "values": {"filled_shells": {"Ba 5p": {"electrons_per_atom": 6.0, "centre_eV": -13.73, "lower_mark_eV": -13.8, "upper_mark_eV": -13.3}, "Pd 4d": {"electrons_per_atom": 9.5, "centre_eV": -2.73, "lower_mark_eV": -3.8, "upper_mark_eV": -1.2}, "Ag 4d": {"electrons_per_atom": 9.8, "centre_eV": -5.21, "lower_mark_eV": -5.8, "upper_mark_eV": -4.0}, "Sb 5s": {"electrons_per_atom": 1.8, "centre_eV": -9.43, "lower_mark_eV": -10.8, "upper_mark_eV": -3.9}, "Sb 5p": {"electrons_per_atom": 4.0, "centre_eV": -2.85, "lower_mark_eV": -5.8, "upper_mark_eV": -0.6}}, "states_at_the_fermi_level_per_eV_per_atom": 0.44, "mean_states_per_eV_per_atom_in_ranges_from_the_fermi_level": {"−1.5 to 0 eV": 0.49, "−0.3 to 0 eV": 0.37, "0 to 0.3 eV": 0.42, "0 to 1.5 eV": 0.23}, "shares_at_the_fermi_level_percent": {"Sb 5p": 56, "Ba 5d": 15, "Pd 4d": 12, "Ag 4d": 7, "Sb 5s": 3, "the rest": 7}, "states_at_the_fermi_level_per_eV_per_atom_of_its_element": {"Ba 5d": 0.34, "Pd 4d": 0.52, "Ag 4d": 0.097, "Sb 5s": 0.038, "Sb 5p": 0.62}}, "structure": {"cell": {"a": 4.827, "c": 11.224}, "sites": [["Ba", "2g", 0, 0.5, 0.2398], ["Pd", "1a", 0, 0, 0], ["Ag", "1b", 0.5, 0.5, 0], ["Ag", "2g", 0, 0.5, 0.6354], ["Sb", "1c", 0.5, 0.5, 0.5], ["Sb", "1d", 0, 0, 0.5], ["Sb", "2g", 0, 0.5, 0.8788]], "relaxed_in": "r²SCAN+rVV10", "starting_structure": "a calculated one from the Alexandria database"}, "ground_state": {"method": "r²SCAN+rVV10", "program": "our DFT code", "energy_above_hull_meV_per_atom": 60, "magnetic_order": "none"}, "notes_on_the_results": {"notes": ["Within 1.5 eV of the Fermi level the density of states, per eV and atom and averaged over about 0.1 eV, is highest (0.59) at −1.00 eV. Within 1.5 eV of the Fermi level it is lowest (0.12) at +1.25 eV."]}, "run_times": {"this_property": ["Our DFT code, r²SCAN+rVV10 single point with density of states, 2 runs (10 atoms, 256 k-points, 1,176-point k-mesh for the density of states): 41 to 52 s each on 16 vCPUs (AMD EPYC).", "Of these, the runs added for the analysis of the shells (methods run: r²SCAN+rVV10) used 14 vCPU-minutes.", "Of these, the runs added for the analysis of the Fermi level (methods run: r²SCAN+rVV10) used 11 vCPU-minutes.", "A calculation may also rest on runs that weren't added for it."]}}